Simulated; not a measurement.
{"property": "XPS core-level shifts at a defect", "host": "bulk 2H-MoS₂", "formula": "MoS2", "space_group": "P6_3/mmc", "defect": "O on a site of S next to a vacancy of Mo", "symbol": "O_S–v_Mo(-2)", "charge": -2, "series": ["Core-level shifts of O in bulk 2H-MoS₂", "Core-level shifts of the host's atoms around a guest on a site of S next to a vacancy of Mo in bulk 2H-MoS₂"], "method": "Every value is calculated by DFT, and not measured, in the plane-wave PAW program VASP 6.6.1. The cell has 120 sites, on the measured lattice (Physical Review B 65, 0921051, 2002), with one mean-value k-point, a cutoff of 410 eV and the PAW files Mo_sv, O and S_GW. The start is the lowest state of this charge in an earlier search of many sites, shapes and spins, in r²SCAN and HSE06. Its relaxation is in the meta-GGA r²SCAN, as a closed shell. That state's bonds, charges and core levels are used to choose at most three atoms, within 5.5 Å of the defect. On that structure, r²SCAN, the screened hybrid HSE06 and the GGA PBEsol give each one's binding energy as the difference of two total energies (ΔSCF), without and with a whole core hole. Its electron leaves the cell, the valence electrons relax, and the atoms and the other core electrons are held. The hole has no spin, and there is no spin–orbit coupling. Such an energy holds a constant of the PAW file, so only its shift is given, from a reference in the same supercell. Our own code aligns each cell with the perfect one by its far atoms' core levels, and takes out the potential of a charged defect's images, as Kumagai and Oba's point charges (Phys. Rev. B 89, 195205) in the crystal's calculated static permittivity. Bader charges are from critic2, with the smooth valence density summed in the whole density's basins, so they can differ from all-electron ones. The warm-ups start from neutral atoms' density, which in a charged cell draws a harmless warning from VASP's mixer (BRMIX).", "definitions": "A positive shift is to a higher binding energy. It's that between two peaks of one sample, with one Fermi level, in the limit of few defects. A defect that moves the Fermi level also moves all the peaks together, which isn't counted. A charged defect's own potential is counted, with no screening by free carriers or by a nearby defect of the other sign. The initial-state part is from the Kohn–Sham core level in the ground state, and the screening part is the rest, which is negative where the electrons screen the hole better than at the reference. The final state is the one that an SCF with a closed shell reached, and there are no satellites, widths or intensities. Few atoms lie beside a dilute defect, so a shift doesn't show that its peak could be seen. A small v is a vacancy.", "lab_check": "This method missed its lab check, whose mark was a mean miss of 25%. On 36 shifts of a host's atom with one or two known bonds changed, r²SCAN's mean miss was 0.63 eV, or 56% of the measured shifts' mean size (59% in HSE06 and 52% in PBEsol). Of the 34 that were measured at 0.3 eV or more, it gave 33 the right sign and 1 almost no shift, but it gave the smaller shift of Si–H in silicon the wrong sign. All are lines of O, C, Si, Ge or As, so no metal's line was checked, and none was measured at a lone defect in a bulk crystal. They are of the same bond at a surface, at an interface or in a film, where its strain, screening and charge differ. Our shift was too large in 13 of the 14 where our defect was charged (mostly O–H), and too small in 15 of the 22 where it was neutral. On 6 shifts between two forms of a guest, mostly in heavily doped or implanted samples, r²SCAN's mean miss was 2.55 eV (89%), with every sign right. Most of that miss is from two shifts in SiO₂ between forms of opposite charge, which it made about 2.5 times too large.", "known_error": "In our tests in r²SCAN, a cell about twice as large moved 35 shifts at 16 charged defects by a mean 0.02 eV (1.5% of their mean size) and at most 0.08, and 12 shifts at 6 neutral ones by a mean 0.04 eV (6%) and at most 0.15, at a deep defect in silicon. A cutoff of 600 eV with harder PAW files for the light elements moved 20 shifts by a mean 0.01 eV (0.7%). Like atoms' core levels in the perfect cells differ by up to 0.04 eV, and mostly by under 0.01, so a shift of under 0.1 eV means little. Searching 61 defects again, with three times the random moves, found a lower state at 7 of their 183 stable charges (4%).", "notes": ["In our test on one pair of gas molecules, the frozen core of this PAW file for Mo made the Mo 3d shift 7% larger than all-electron ΔSCF's in PySCF.", "In our tests on a few gas molecules, the frozen core of this PAW file for S made S 2p shifts about 6% larger than all-electron ΔSCF's in PySCF."], "lines": [{"line": "O 1s", "atom": "O1", "which": "the defect's own O", "neighbours_in_r²SCAN": "2 Mo at 1.91 to 2.00 Å", "Bader_charge_in_r²SCAN_e": -0.96, "against": "the line of O_S(0) in the same crystal", "shift_eV": {"r²SCAN": -1.87, "HSE06": -1.97, "PBEsol": -1.85}, "agreement_between_methods": "The three methods agree on the sign. They span 0.12 eV, or 6% of their mean size.", "parts_in_r²SCAN_eV": {"initial_state": -1.67, "screening": -0.2}, "alignment_and_images_included_in_r²SCAN_eV": -0.65, "reference_sites_in_r²SCAN": [{"neighbours": "3 Mo at 2.06 to 2.07 Å", "Bader_charge_e": -1.03}]}, {"line": "Mo 3d", "atom": "Mo4", "which": "the Mo whose bonds the defect changes most, or one of several such, which is on or near a site of its own, 1.9 Å from the nearest part of the defect", "neighbours_in_r²SCAN": "1 O at 1.91 Å and 5 S at 2.35 to 2.45 Å", "Bader_charge_in_r²SCAN_e": 1.57, "against": "the line of Mo in the perfect crystal", "shift_eV": {"r²SCAN": -0.46, "HSE06": -0.39, "PBEsol": -0.48}, "agreement_between_methods": "The three methods agree on the sign. They span 0.09 eV, or 20% of their mean size.", "parts_in_r²SCAN_eV": {"initial_state": -0.39, "screening": -0.07}, "alignment_and_images_included_in_r²SCAN_eV": -0.7, "reference_sites_in_r²SCAN": [{"neighbours": "6 S at 2.40 Å", "Bader_charge_e": 1.26}]}, {"line": "S 2p", "atom": "S2", "which": "the S whose bonds the defect changes most, or one of several such, which is on or near a site of its own, 1.7 Å from the nearest part of the defect", "neighbours_in_r²SCAN": "1 S at 2.04 Å and 2 Mo at 2.40 to 2.42 Å", "Bader_charge_in_r²SCAN_e": -0.25, "against": "the line of S in the perfect crystal", "shift_eV": {"r²SCAN": 0.4, "HSE06": 0.35, "PBEsol": 0.32}, "agreement_between_methods": "The three methods agree on the sign. They span 0.08 eV, or 22% of their mean size.", "parts_in_r²SCAN_eV": {"initial_state": 0.34, "screening": 0.06}, "alignment_and_images_included_in_r²SCAN_eV": -0.7, "reference_sites_in_r²SCAN": [{"neighbours": "3 Mo at 2.40 Å", "Bader_charge_e": -0.63}]}], "structure_in_r²SCAN": {"shape": "One O lies 0.59 Å from a 3-fold site of S, with 2 Mo at 1.91 to 2.00 Å. A 6-fold site of Mo is empty, 2.32 Å from the O. Of the host's other atoms, these have drawn together: S–S from 3.11 to 2.04 Å.", "largest_force_eV_per_Å": 0.04, "triplet_above_the_closed_shell_at_this_structure_and_k_point_eV": 0.44, "nearest_and_most_shifted_atoms": {"columns": "atom, x, y and z (Å from the defect's middle), Bader charge (e), and initial-state shift (eV; Mo 3d, O 1s and S 2p) from its own site in the perfect crystal, or for one of the defect's own atoms from its reference", "rows": ["O1 0.893 -0.536 -0.510 -0.96 -1.67", "S2 -2.027 -0.151 -0.479 -0.25 +0.34", "S3 -2.091 -0.151 1.561 -0.26 +0.37", "Mo4 2.218 0.354 0.542 +1.57 -0.39", "Mo5 0.767 -2.221 0.567 +1.45 -0.83", "S6 -0.942 2.501 2.031 -0.60 -1.62", "S7 -0.935 2.490 -1.046 -0.61 -1.60", "S8 0.826 -0.500 2.227 -0.61 -1.78", "S9 2.316 -3.128 -1.034 -0.65 -0.82", "S10 3.858 -0.416 -1.042 -0.65 -0.77", "S11 2.147 2.250 -1.016 -0.69 -0.92", "S12 -0.810 -3.076 -1.048 -0.67 -0.84", "Mo13 0.588 3.343 0.489 +1.34 -0.73", "Mo14 -4.102 0.629 0.496 +1.21 -1.04", "Mo15 -2.414 -2.292 0.522 +1.19 -1.19", "Mo16 -2.542 3.369 0.493 +1.27 -1.03"]}, "references": {"O_S(0)": "One O lies 0.50 Å from a 3-fold site of S, with 3 Mo at 2.06 to 2.07 Å."}, "primitive_cell_Å": ["3.1690 0.0000 0.0000", "-1.5845 2.7444 0.0000", "0.0000 0.0000 12.3240"], "supercell_matrix": [[4, 0, 0], [0, -1, -1], [3, 5, 0]], "nearest_image_Å": 12.7}, "run_times": ["r²SCAN relaxation in VASP, with core levels and a triplet's single point, 2 runs (119 to 120 atoms): 578 to 1,148 s each on 16 vCPUs (AMD EPYC).", "r²SCAN relaxation of the perfect cell in VASP, with core levels (120 atoms): 295 s on 16 vCPUs (AMD EPYC).", "r²SCAN single point in VASP, and its Bader charges in critic2, 3 runs (119 to 120 atoms): 214 to 639 s each on 16 vCPUs (AMD EPYC).", "r²SCAN single points without a core hole and with each, in VASP, from a semilocal warm-up, 4 runs (119 to 120 atoms): 505 to 1,037 s each on 16 vCPUs (AMD EPYC, Intel Xeon).", "HSE06 single point without a core hole, in VASP, from a semilocal warm-up, 3 runs (119 to 120 atoms): 1,077 to 1,163 s each on 16 vCPUs (AMD EPYC).", "HSE06 single point with a core hole, in VASP, from a semilocal warm-up, 6 runs (119 to 120 atoms): 816 to 1,817 s each on 16 vCPUs (AMD EPYC, Intel Xeon).", "PBEsol single points without a core hole and with each, in VASP, from a semilocal warm-up, 4 runs (119 to 120 atoms): 191 to 425 s each on 16 vCPUs (AMD EPYC, Intel Xeon).", "PBEsol single point without a core hole, in VASP, from a semilocal warm-up (120 atoms): 118 s on 16 vCPUs (AMD EPYC)."]}